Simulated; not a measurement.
{"formula": "MnFe4SiB2", "space_group": "I4/mcm", "property": "Bader charges", "method": {"name": "r²SCAN, with Bader's analysis of the density", "program": "our DFT code", "known_error": "In our tests on over 100 crystals, our DFT code's and VASP's mean charges of an element differed by 0.01 e in the median, and by about 0.3 e at most, in perchlorates, where our DFT code's match a calculation with all the electrons."}, "notes": ["A Bader charge is not an oxidation state: in a salt it's usually smaller, and in an alloy it also counts how the atoms share the space.", "Our own script averages the atoms' charges, and gives any maximum of the density on a bond between two like atoms of a non-metal or metalloid to those atoms.", "Electrons between the atoms, as in an electride, count as an atom's unless the density has a maximum there.", "The remaining notes are on the crystal's structure and ground state.", "r²SCAN puts the magnetic metals Cr, Fe and Co too low in energy beside many of their compounds, so one that has been made can seem unstable, most of all where that element is among its competing phases.", "r²SCAN can give a metal moments that are too large, or that the real one lacks, and can choose the wrong order."], "values": {"mean_charges_e": {"Mn": 0.56, "Fe": 0.3, "Si": -0.36, "B": -0.7}, "mean_basin_volumes_Å3": {"Mn": 8.9, "Fe": 10.3, "Si": 12.6, "B": 8.2}}, "structure": {"cell": {"a": 5.557, "c": 10.23}, "sites": [["Mn", "4c", 0, 0, 0], ["Fe", "16l", 0.167, 0.667, 0.1393], ["Si", "4a", 0, 0, 0.25], ["B", "8h", 0.3805, 0.8805, 0]], "relaxed_in": "r²SCAN", "starting_structure": "a calculated one from the Materials Project"}, "ground_state": {"method": "r²SCAN", "program": "our DFT code", "energy_above_hull_meV_per_atom": 31, "magnetic_order": "ferromagnetic"}, "run_times": {"this_property": ["Our DFT code, r²SCAN single point with Bader charges (16 atoms, 600 k-points, spin-polarised): 32 s on 16 vCPUs (AMD EPYC)."]}}